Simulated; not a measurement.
{"formula": "HfRhAs", "space_group": "F-43m", "property": "piezoelectric response", "method": {"name": "r²SCAN, from the Berry phases and stresses of strained cells, the Born charges and the vibrations at Γ, at 0 K", "program": "dft", "known_error": "In our tests of r²SCAN on three crystals like wurtzite, d₃₃ was 2 to 20% from the measured one, and a soft crystal's coefficients, or those whose electrons' and atoms' parts largely cancel, can be much further off."}, "notes": ["The coefficients are the independent ones of one domain, in Voigt's notation, with x along a and y in the plane of a and b. e is for a held strain, and d for a free crystal. Both change sign in the inverted crystal.", "The values leave out spin–orbit coupling."], "values": {"largest_longitudinal_e_C_per_m2": 0.32, "largest_longitudinal_d_pC_per_N": 2.1, "largest_shear_d_pC_per_N": 3.6, "size_of_hydrostatic_d_pC_per_N": 0.0, "largest_longitudinal_g_mV_m_per_N": 11.2, "largest_thickness_coupling_k2_percent": 0.2, "largest_shear_thickness_coupling_k2_percent": 0.5, "largest_clamped_film_e31f_C_per_m2": 0.3, "largest_harvesting_figure_GPa": 0.48, "e_C_per_m2": {"e14": 0.27}, "d_pC_per_N": {"d14": 3.6}, "elastic_constants_GPa": {"C11": 226, "C12": 136, "C44": 75.2}}, "structure": {"cell": {"a": 6.045}, "sites": [["Hf", "4a", 0, 0, 0], ["Rh", "4c", 0.25, 0.25, 0.25], ["As", "4b", 0.5, 0.5, 0.5]], "relaxed_in": "r²SCAN", "starting_structure": "a calculated one from the Alexandria database"}, "ground_state": {"method": "r²SCAN", "program": "dft", "energy_above_hull_meV_per_atom": 0, "magnetic_order": "none"}, "notes_on_the_results": {"notes": ["The longitudinal e is largest in size along [111], at +0.32 C/m². Of that, −0.23 comes from the electrons with the atoms held, and +0.55 from the atoms' shifts, to which the vibration at 176 cm⁻¹ (58% As and 39% Hf, by kinetic energy) gives +0.47.", "A plate's most nearly longitudinal thickness vibration has a coupling k² of up to 0.2%, with the plate's normal along [111]. Along it, the static permittivity with the cell held is 21.0, and the stiffness against stretching is 266 GPa. A shear thickness vibration's k² is up to 0.5%, with the normal along [110]. Its motion is along (x, y, z) = (0.00, 0.00, 1.00), with an e of 0.27 C/m² in size and a stiffness at zero field of 75.2 GPa. The static permittivity along that normal is 21.0.", "In a film that its substrate holds in the plane, the transverse coefficient e₃₁,f, which is the charge on its faces for a stretch in the plane, is up to 0.30 C/m² in size, with the film's normal along (x, y, z) = (0.54, 0.54, 0.64). With that normal, e₃₁,f is −0.30 C/m² for a stretch along (x, y, z) = (0.71, −0.71, 0.00), against −0.28 for one across that. Of the −0.30, +0.21 comes from the electrons with the atoms held, and −0.51 from the atoms' shifts, to which the vibration at 176 cm⁻¹ (58% As and 39% Hf, by kinetic energy) gives −0.45. The harvesting figure e₃₁,f²/ε is up to 0.48 GPa, with the normal along (x, y, z) = (0.54, 0.54, 0.64), where the film's relative permittivity is 21.1.", "In size, the largest longitudinal d is 2.1 pC/N, along [111]. The largest voltage coefficient g of a plate with electrodes on its faces, which is d over the free crystal's permittivity, both along its normal, is 11.2 mV m/N, along [111]. The largest shear coefficient of any cut is 3.6 pC/N in size, with the field along [001], and the shear in the plane normal to the field. The crystal isn't polar, so an equal pressure on all sides gives no polarisation.", "The remaining notes are on the crystal's structure and ground state.", "At its size, the gap in r²SCAN is typically 20 to 40% too narrow, by our tests, and can be under half the real one."]}, "run_times": {"this_property": ["r²SCAN DFPT Γ-point phonons, permittivity and Born charges with their ground state (3 atoms, 9×9×9 k-mesh, 12×12×12 k-mesh for the density and further k-points of its own for the field's response): 45 s on 4 vCPUs (Intel Xeon).", "r²SCAN single point with Berry-phase polarisation, 3 runs (3 atoms, 11×11×11 k-mesh): 8 to 21 s each on 4 vCPUs (Intel Xeon), summing to 50 s.", "Together these used 6.3 vCPU-minutes."]}}